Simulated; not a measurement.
{"formula": "CaNi2F6", "space_group": "P-31m", "property": "orbital make-up of the electronic states", "method": {"name": "r²SCAN+U (U = 2.4 eV on Ni), with Löwdin's projections of the states", "program": "our DFT code", "known_error": "In our tests on eleven compounds of Cr to Ni, VASP's U, which acts on other orbitals than our DFT code's, gave the d states 1 to 9 points more of the valence edge, in one made the lowest empty state another band's, and moved the d states' centre up by up to 0.4 eV and the anion's p down by up to 0.6 in the five where those were compared, while another choice of orbitals often changes a share by 10 to 60% of itself."}, "notes": ["Our DFT code projects the states on free atoms' orbitals, made orthogonal by Löwdin's method, and our own script averages over energy, so counts and shares are approximate.", "A shell's centre is the mean energy of the middle 80% of its filled states, over all its element's atoms, and its marks are the means around their 10% and 90% points. Its count includes its share of the bonds, so a formally empty shell has one too.", "What a shell has below the lowest energy that is counted, as in the 2s bands of N, O and F, is left out, so its count can be short.", "Energies are from the valence-band top, and states are counted down to −12 eV. A shell may have gaps between its marks, so its centre is a mean and needn't be a level. Weight in a distant band can pull a mark far out, and the centre too.", "The U lowers the filled states of the shell that it acts on and raises the empty ones, so these figures depend on its size.", "The shares of the highest filled and the lowest empty state are means over any states that are degenerate with them. Those within 0.3 eV can differ, since a flatter band nearby can outweigh that state.", "The rest of the states lies in shells that aren't named, such as most elements' outer s, or in no orbital, as between the atoms. Most metals' empty p shells aren't projected on, so their neighbours' counts and shares take in part of that weight.", "The empty d shell of Ca is projected on for the shares, and not for the counts.", "The d shell of Ca is wide enough to take in part of the neighbours' states, so its weight in the filled states can be too high.", "The remaining notes are on the crystal's structure and ground state.", "In our tests on five chlorides and bromides, the gap in r²SCAN with a U was up to 1.5 eV too narrow. We have tested no fluoride, whose gap may be several eV too narrow.", "r²SCAN+U can choose the wrong magnetic order, or give one to a crystal that really has none."], "caution": "The crystal's structure or ground state is in some doubt; see the notes after the results.", "structure": {"cell": {"a": 5.188, "c": 4.902}, "sites": [["Ca", "1a", 0, 0, 0], ["Ni", "2d", "1/3", "2/3", 0.5], ["F", "6k", 0.3525, 0, 0.2765]], "relaxed_in": "r²SCAN+U (U = 2.4 eV on Ni)", "starting_structure": "a calculated one from the Alexandria database"}, "values": {"filled_shells": {"Ni 3d": {"electrons_per_atom": 8.1, "centre_eV": -1.44, "lower_mark_eV": -4.6, "upper_mark_eV": -0.1}, "F 2p": {"electrons_per_atom": 5.8, "centre_eV": -2.88, "lower_mark_eV": -4.6, "upper_mark_eV": -0.9}}, "shares_within_0.3_eV_of_the_valence_band_top_percent": {"Ni 3d": 69, "F 2p": 30, "the rest": 1}, "shares_within_0.3_eV_of_the_conduction_band_bottom_percent": {"Ni 3d": 89, "F 2p": 8, "Ca 3d": 1, "the rest": 2}, "shares_of_the_highest_filled_state_percent": {"Ni 3d": 77, "F 2p": 23}, "shares_of_the_lowest_empty_state_percent": {"Ni 3d": 90, "F 2p": 5, "the rest": 5}, "other_spins_edge_below_the_valence_band_top_eV": 0.01, "other_spins_edge_above_the_conduction_band_bottom_eV": 0.55, "top_and_bottom_have_opposite_spins": false}, "ground_state": {"method": "r²SCAN+U", "program": "our DFT code", "energy_above_hull_meV_per_atom": 15, "magnetic_order": "ferromagnetic", "kind_of_order_is_decided_in_this_method": false}, "notes_on_the_results": {"notes": ["The remaining notes are on the crystal's structure and ground state.", "The magnetic order is undecided, since the lowest states are too close to rank with confidence.", "The gap depends on the order: in r²SCAN+U and on the same k-points, another state, with opposed spins and no net moment, has a gap that is 0.09 eV wider."]}, "run_times": {"this_property": ["Our DFT code, r²SCAN+U single point with density of states, 2 runs (9 atoms, 180 k-points, 2,028-point k-mesh for the density of states, spin-polarised): 15 to 17 s each on 16 vCPUs (AMD EPYC).", "Of these, the runs added for the analysis of the shells (methods run: r²SCAN+U) used 4.5 vCPU-minutes.", "Of these, the runs added for the analysis of the band edges (methods run: r²SCAN+U) used 4.0 vCPU-minutes.", "A calculation may also rest on runs that weren't added for it."]}}